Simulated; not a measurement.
{"formula": "C4H12CuN10O2", "space_group": "P2_1/c", "property": "effective masses", "method": {"name": "r²SCAN+rVV10 without spin–orbit coupling or phonons, as the bare bands' conductivity masses, averaged over each edge's carriers at 300 K", "program": "The DFT code and BoltzTraP2 26.3.1", "known_error": "We have no test on magnets or on bands as narrow as its electrons' and holes', whose masses depend strongly on the functional, and whose real carriers often hop as small polarons."}, "notes": ["The layers lie in the bc plane.", "A carrier's mass is the harmonic mean over directions.", "The distance to the next band is the least at one k-point, among the states within 0.1 eV of the edge.", "A density-of-states mass is that of one band with both spins which would hold as many carriers.", "The moments are held in their order, which a real crystal may have lost at 300 K. Another order, even of nearly the same energy, can halve or double a heavy mass.", "Values are capped at 50 mₑ. A heavier mass is only rough, and the interpolation's noise can make it far too light.", "Coordinates of k are in the reciprocal axes of the conventional cell.", "The remaining notes are on the crystal's structure and ground state.", "Without a U, the gap in r²SCAN+rVV10 of a compound with moments on an open d shell can be several times too narrow.", "r²SCAN+rVV10 can choose the wrong magnetic order, or give one to a crystal that really has none."], "caution": "Some of these results are doubtful; see the notes after them.", "structure": {"cell": {"a": 6.795, "b": 8.751, "c": 8.979, "beta": 108.06}, "sites": [["Cu", "2a", 0, 0, 0], ["C", "4e", 0.017, 0.2105, 0.7682], ["C", "4e", 0.2219, 0.2329, 0.888], ["O", "4e", 0.3923, 0.5483, 0.2234], ["N", "4e", 0.0608, 0.7288, 0.3731], ["N", "4e", 0.1173, 0.6122, 0.7032], ["N", "4e", 0.2498, 0.7087, 0.9318], ["N", "4e", 0.2671, 0.0902, 0.9798], ["N", "4e", 0.2833, 0.6133, 0.8304], ["H", "4e", 0.2151, 0.1727, 0.466], ["H", "4e", 0.3407, 0.2597, 0.8333], ["H", "4e", 0.3165, 0.012, 0.9146], ["H", "4e", 0.383, 0.1056, 0.0833], ["H", "4e", 0.3374, 0.6205, 0.1376], ["H", "4e", 0.4917, 0.0133, 0.6893]], "relaxed_in": "r²SCAN+rVV10", "starting_structure": "a measured one from the Crystallography Open Database"}, "values": {"electron_mass_mₑ": 35, "electron_masses_by_direction_mₑ": {"at 2° from a": 15, "at 2° from the normal to the ab plane": "over 50", "along b": "over 50"}, "electron_mass_within_layers_mₑ": "over 50", "electron_density_of_states_mass_mₑ": 13, "effective_density_of_conduction_states_at_300_K_per_cm3": 1.1e+21, "conduction_bottom_at": "near k = (0, 0, 0.4)", "distance_to_the_next_conduction_band_of_its_spin_eV": 0.0, "distance_to_the_conduction_bottom_of_the_other_spin_eV": 2.01, "hole_mass_mₑ": 8.8, "hole_masses_by_direction_mₑ": {"along c": 5.0, "along b": 7.1, "normal to the bc plane": "over 50"}, "hole_mass_within_layers_mₑ": 5.9, "hole_density_of_states_mass_mₑ": 6.5, "effective_density_of_valence_states_at_300_K_per_cm3": 4.1e+20, "valence_top_at": "zone-boundary point k = (0.5, 0, 0)", "distance_to_the_next_valence_band_of_its_spin_eV": 0.0, "distance_to_the_valence_top_of_the_other_spin_eV": 0.27}, "ground_state": {"method": "r²SCAN+rVV10", "program": "dft", "energy_above_hull_meV_per_atom": 204, "magnetic_order": "ferromagnetic", "kind_of_order_is_decided_in_this_method": false}, "notes_on_the_results": {"notes": ["Electrons, whose edge lies at a point near k = (0, 0, 0.4): 15.0 mₑ at 2° from a, 61 at 2° from the normal to the ab plane and 350 along b, with a harmonic mean of 34.9. Within the layers the mass runs from 49.0 mₑ along c to 350 along b, with a harmonic mean of 86, or 49.5 with the heavier counted as 50. Their density-of-states mass, that of one band with both spins which would hold as many carriers as all their valleys do, is 12.6 mₑ. At the edge's own wavevector, the next band of its spin lies 0.01 eV higher. Among the states within 0.1 eV of the edge, that vertical distance falls to zero. The other spin's edge lies about 2.01 eV higher.", "Holes, whose edge lies at the zone-boundary point k = (0.5, 0, 0): 5.02 mₑ along c, 7.13 along b and 820 normal to the bc plane, with a harmonic mean of 8.80. Within the layers the mass runs from 5.02 mₑ along c to 7.13 along b, with a harmonic mean of 5.89. Their density-of-states mass, that of one band with both spins which would hold as many carriers as all their valleys do, is 6.47 mₑ. At the edge's own wavevector, the next band of its spin lies 0.20 eV lower. Among the states within 0.1 eV of the edge, that vertical distance falls to zero. The other spin's edge lies about 0.27 eV lower.", "HSE06 puts the valence top in the other spin, so the holes' masses may differ from these.", "The gap of these bands, 1.53 eV, is well under HSE06's, 4.10, but HSE06 can overstate the gaps of such compounds, so either may be the nearer.", "The remaining notes are on the crystal's structure and ground state.", "Its volume ends 6% smaller than in the measured structure from which it began. The calculation leaves out thermal and zero-point expansion.", "The magnetic order is undecided, since the lowest states are too close to rank with confidence."]}, "run_times": {"this_property": ["r²SCAN+rVV10 single point with band energies, 6 runs (58 atoms, 72 k-points, spin-polarised): from 31 s (bands at 2 k-points) to 3.2 min (bands at 150 k-points) on 16 vCPUs (AMD EPYC), summing to 9.7 min.", "BoltzTraP2, band interpolation and Boltzmann transport (58 atoms, 6 bands, 325 irreducible k-points): 4 s on 4 vCPUs (Intel Xeon).", "Together these used 2.6 vCPU-hours."]}}